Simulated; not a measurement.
{"formula": "ScAuGe", "space_group": "P-6m2", "property": "plasma frequency and Fermi velocity", "method": {"name": "r²SCAN", "program": "The DFT code and BoltzTraP2 26.3.1", "known_error": "In our tests on 28 metals, its plasma frequencies missed the measured ones by 13% in the median and were mostly too high, most of all in the magnets Fe and FeSn, at 1.7 and 2.6 times the measured."}, "notes": ["BoltzTraP2 interpolated the bands from 336 irreducible k-points. The sums over the Fermi surface are at 300 K, without spin–orbit coupling. The plasma frequency is Drude's, unscreened. All electrons are taken to have one mean free path λ, which isn't calculated. Correlations that make electrons heavier are left out."], "caution": "Some of these results are doubtful; see the notes after them.", "values": {"plasma_frequency_eV": 1.46, "rms_fermi_velocity_1e5_m_per_s": 3.67, "resistivity_times_mean_free_path_1e-16_ohm_m2": 116, "lowest_plasma_frequency_eV": 1.1, "highest_plasma_frequency_eV": 1.62, "resistivity_times_mean_free_path_along_best_axis_1e-16_ohm_m2": 110, "resistivity_times_mean_free_path_along_worst_axis_1e-16_ohm_m2": 130}, "structure": {"cell": {"a": 4.3, "c": 6.974}, "sites": [["Sc", "1a", 0, 0, 0], ["Sc", "1b", 0, 0, 0.5], ["Au", "2h", "1/3", "2/3", 0.2056], ["Ge", "2i", "2/3", "1/3", 0.2978]], "relaxed_in": "r²SCAN", "starting_structure": "a calculated one from the Alexandria database"}, "ground_state": {"method": "r²SCAN", "program": "dft", "energy_above_hull_meV_per_atom": 17, "magnetic_order": "none"}, "notes_on_the_results": {"notes": ["The plasma frequency is 1.62 eV in the ab plane and 1.10 along c, with a root mean square of 1.46. On their own k-mesh, these sums have 0.11 states per eV and atom at the Fermi level.", "The resistivity times λ is 110 × 10⁻¹⁶ Ω m² in the ab plane and 130 along c, with a harmonic mean of 116.", "In this method it has few carriers, whose number rests on a slight overlap of the bands, so these figures are only rough.", "The remaining notes are on the crystal's structure and ground state.", "The crystal lies 17 meV per atom above another structure of this formula, a measured one (COD 1510169) in space group P6_3mc.", "Spin–orbit coupling takes the ground state's density of states at the Fermi level from 0.13 to 0.16 per eV per atom."]}, "run_times": {"this_property": ["r²SCAN single point with band energies, 4 runs (6 atoms, 486 k-points): from 24 s (bands at 64 k-points) to 48 s (bands at 162 k-points) on 4 vCPUs (Intel Xeon), summing to 2.5 min.", "r²SCAN single point with band energies (6 atoms, 486 k-points, bands at 336 k-points): 8 s on 16 vCPUs (Intel Xeon).", "BoltzTraP2, band interpolation and Boltzmann transport, 3 runs (6 atoms, 5 bands): from 4 s (64 irreducible k-points) to 5 s (336 irreducible k-points) on 4 vCPUs (AMD EPYC), summing to 13 s.", "Together these used 13 vCPU-minutes."]}}